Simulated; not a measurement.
{"formula": "C10H8Br2N2Pd", "space_group": "C2/c", "property": "effective masses", "method": {"name": "r²SCAN+rVV10 without spin–orbit coupling or phonons, as the bare bands' conductivity masses, averaged over each edge's carriers at 300 K", "program": "The DFT code and BoltzTraP2 26.3.1"}, "notes": ["A carrier's mass is the harmonic mean over directions.", "The distance to the next band is the least at one k-point, among the states within 0.1 eV of the edge.", "Values are capped at 50 mₑ. A heavier mass is only rough, and the interpolation's noise can make it far too light.", "Coordinates of k are in the reciprocal axes of the conventional cell.", "The remaining notes are on the crystal's structure and ground state.", "In a crystal of molecules, the gap in r²SCAN+rVV10 was typically 35 to 45% narrower than by G₀W₀ in our tests."], "values": {"electron_mass_mₑ": 4.1, "electron_masses_by_direction_mₑ": {"at 5° from the normal to the bc plane": 1.6, "along b": 14, "at 5° from c": 21}, "electron_density_of_states_mass_mₑ": 8.9, "effective_density_of_conduction_states_at_300_K_per_cm3": 6.7e+20, "conduction_bottom_at": "near k = (0.21, 0, −0.24)", "distance_to_the_next_conduction_band_eV": 0.0, "hole_mass_mₑ": 5.9, "hole_masses_by_direction_mₑ": {"along c": 2.1, "normal to the bc plane": 45, "along b": "over 50"}, "hole_density_of_states_mass_mₑ": 7.5, "effective_density_of_valence_states_at_300_K_per_cm3": 5.2e+20, "valence_top_at": "near k = (0, 0.24, 0)", "distance_to_the_next_valence_band_eV": 0.06}, "structure": {"cell": {"a": 16.785, "b": 9.354, "c": 7.197, "beta": 110.89}, "sites": [["N", "8f", 0.0776, 0.0346, 0.3841], ["H", "8f", 0.0566, 0.3245, 0.8665], ["H", "8f", 0.1817, 0.151, 0.5544], ["H", "8f", 0.2001, 0.3065, 0.1214], ["H", "8f", 0.2321, 0.4359, 0.7881], ["Pd", "4e", 0, 0.2013, 0.25], ["C", "8f", 0.0425, 0.0962, 0.8258], ["C", "8f", 0.0857, 0.2206, 0.9101], ["C", "8f", 0.1568, 0.0437, 0.5182], ["C", "8f", 0.1668, 0.2102, 0.0526], ["C", "8f", 0.2037, 0.0765, 0.1048], ["Br", "8f", 0.0998, 0.3859, 0.4288]], "relaxed_in": "r²SCAN+rVV10", "starting_structure": "a measured one from the Crystallography Open Database"}, "ground_state": {"method": "r²SCAN+rVV10", "program": "dft", "energy_above_hull_meV_per_atom": 240, "magnetic_order": "none"}, "notes_on_the_results": {"notes": ["The conduction band comes within 0.02 eV of its bottom at Γ too.", "The valence band comes within 0.02 eV of its top at Γ too.", "Holes, whose edge lies at a point near k = (0, 0.24, 0): 2.14 mₑ along c, 45.0 normal to the bc plane and 54 along b, with a harmonic mean of 5.90. Their band comes within 0.02 eV of that edge at Γ, where the gap counts as direct. Their density-of-states mass, with all bands and valleys, is 7.50 mₑ. At the edge's own wavevector, the next band lies 0.18 eV lower. Among the states within 0.1 eV of the edge, that vertical distance falls to about 0.06 eV."], "on_the_method": {"known_error": "We have no test on crystals of molecules or on bands as narrow as its electrons' and holes', whose masses depend strongly on the functional, and whose real carriers often hop as small polarons."}}, "run_times": {"this_property": ["r²SCAN+rVV10 single point with band energies, 7 runs (46 atoms, 24 k-points): from 6 s (bands at 13 k-points) to 59 s (bands at 320 k-points) on 16 vCPUs (AMD EPYC), summing to 3.4 min.", "BoltzTraP2, band interpolation and Boltzmann transport (46 atoms, 12 bands, 539 irreducible k-points): 20 s on 4 vCPUs (AMD EPYC).", "Together these used 55 vCPU-minutes."]}}